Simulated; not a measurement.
{"formula": "La4YAu5", "space_group": "P4/mmm", "property": "relaxed structure and formation energy", "method": {"name": "r²SCAN", "program": "our DFT code", "known_error": "On alloys and other crystals with few anions or none in our tests, it missed measured formation enthalpies by 0.05 eV per atom and volumes by 1.5% on average. Its competing phases and elements may have used any of our builds. Put on one zero, their energies agreed within 0.13 meV per atom in nine of ten, but about one magnetic run in fifty ended in another state."}, "notes": ["A learned potential took the relaxation's first steps, and DFT finished it. No distortion of lower symmetry was looked for, except any that an order of spins or orbitals brings, so the crystal may be unstable against one.", "The values with spin–orbit coupling rest on a further run, with no atom moved. All the others leave it out. In our tests on six compounds, our DFT code and VASP differed by 0.01 eV per atom on average in the coupling's effect on the formation energy.", "The hull is built from a list of measured and predicted phases of these elements, in the same method. Most of those were relaxed by a learned potential and then loosely by DFT, which in a few left the potential's cell as it was.", "In our tests the cohesive energies of 22 transition metals missed by 0.4 eV per atom on average, and a compound carries its elements' errors in proportion.", "The states at the Fermi level are averaged over about 0.1 eV.", "A label such as La1 counts that element's sites, in the structure's order.", "The formation energy is relative to double hcp La, hcp Y (ferromagnetic in r²SCAN, unlike the real metal; the moments lower that metal by about 40 meV per Y atom) and fcc Au.", "Our list of phases has no other structure of this formula, so none was compared."], "structure": {"cell": {"a": 3.728, "c": 18.734}, "sites": [["La", "2g", 0, 0, 0.1944], ["La", "2g", 0, 0, 0.3982], ["Y", "1a", 0, 0, 0], ["Au", "1d", 0.5, 0.5, 0.5], ["Au", "2h", 0.5, 0.5, 0.0869], ["Au", "2h", 0.5, 0.5, 0.2967]], "relaxed_in": "r²SCAN", "before_relaxation": {"source": "a calculated one from the Alexandria database", "space_group": "P4/mmm", "cell": {"a": 3.713, "c": 19.054}, "sites": [["La", "2g", 0, 0, 0.1948], ["La", "2g", 0, 0, 0.3983], ["Y", "1a", 0, 0, 0], ["Au", "1d", 0.5, 0.5, 0.5], ["Au", "2h", 0.5, 0.5, 0.0883], ["Au", "2h", 0.5, 0.5, 0.2969]]}}, "values": {"formation_energy_eV_per_atom": -0.846, "energy_above_hull_meV_per_atom": 65, "cohesive_energy_eV_per_atom": 4.54, "band_gap_eV": 0.0, "states_at_fermi_level_per_eV_per_atom": 0.72, "unenhanced_sommerfeld_coefficient_mJ_per_K2_per_mol_of_atoms": 1.7, "density_g_per_cm3": 10.39, "volume_Å3_per_atom": 26.03, "magnetic_order": "none", "formation_energy_with_spin_orbit_eV_per_atom": -0.867, "band_gap_with_spin_orbit_eV": 0.0, "states_at_fermi_level_with_spin_orbit_per_eV_per_atom": 0.69, "dimensions_of_bonding": 3, "is_polar": false, "nearest_neighbours_Å": {"Y–Au": 3.1, "La–Au": 3.25}, "neighbours": {"La1": "8 Au (4 at 3.26 and 4 at 3.32 Å), 1 Y at 3.64 Å and 5 La (4 at 3.73 and 1 at 3.82 Å)", "La2": "8 Au at 3.25 Å and 6 La (4 at 3.73 and 2 at 3.82 Å)", "Y": "8 Au at 3.10 Å and 2 La at 3.64 Å", "Au1": "8 La at 3.25 Å", "Au2": "4 Y at 3.10 Å, 1 Au at 3.26 Å and 4 La at 3.32 Å", "Au3": "8 La (4 at 3.25 and 4 at 3.26 Å)"}, "shortest_distances_of_other_pairs_Å": {"Y–Y": 3.73}, "lowest_mixture_of_other_formulas": [{"formula": "LaAu", "space_group": "Cmcm", "share_of_atoms": 0.8, "formation_energy_eV_per_atom": -0.9, "structure_is_from": "the Materials Project"}, {"formula": "YAu", "space_group": "Cmcm", "share_of_atoms": 0.2, "formation_energy_eV_per_atom": -0.957, "structure_is_from": "the Materials Project"}], "energy_above_that_mixture_meV_per_atom": 65}, "notes_on_the_results": {"notes": ["No lower state came from starting with parallel or opposed spins."]}, "run_times": {"relaxation_and_ground_state": ["The learned potential PET-MAD, first guess at the structure, which DFT may not use (10 atoms): 14 s on 4 vCPUs (AMD EPYC).", "Our DFT code, r²SCAN single point, 9 runs (10 atoms): from 15 s (128 k-points, light settings) to 38 s (128 k-points, spin-polarised, light settings) on 4 vCPUs (AMD EPYC), summing to 3.9 min.", "Our DFT code, r²SCAN single point, 2 runs (20 atoms, 64 k-points, spin-polarised, light settings): 13 to 17 s each on 16 vCPUs (AMD EPYC).", "Our DFT code, r²SCAN relaxation, 2 runs (10 atoms, 4 steps): 12 s (144 k-points) and 16 s (507 k-points) on 16 vCPUs (AMD EPYC).", "Our DFT code, r²SCAN single point with band energies (10 atoms, 256 k-points, bands at 100 k-points): 15 s on 16 vCPUs (AMD EPYC).", "Our DFT code, r²SCAN single point with density of states (10 atoms, 98 k-points, 784-point k-mesh for the density of states): 27 s on 4 vCPUs (AMD EPYC).", "Our DFT code, r²SCAN+SOC single point with density of states (10 atoms, 98 k-points, 784-point k-mesh for the density of states): 32 s on 16 vCPUs (AMD EPYC).", "Together these used 46 vCPU-minutes."]}}